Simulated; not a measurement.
{"formula": "InMoF6", "space_group": "R-3", "property": "band gap", "method": {"name": "HSE06, without phonons or spin–orbit coupling", "program": "dft", "known_error": "In our one test on a magnet of a 4d or 5d metal HSE06's gap was about 2 eV wider than the measured one, and in 44 magnetic insulators of 3d metals it missed by 0.7 eV on average."}, "notes": ["Those differ slightly, which adds to the error of any difference between the runs, and can by itself fail a check.", "Excitations within a partly filled d shell can absorb light far below this gap.", "HSE06 with spin–orbit coupling isn't set up here for magnets.", "Spin–orbit coupling, which is left out, may change this gap.", "An atomic sphere holds only a third to three quarters of a 4d or 5d ion's spin.", "The remaining notes are on the crystal's structure and ground state.", "The gap in r²SCAN+U may be too narrow, but a U on Mo or W can also open a gap in a crystal that is really a metal.", "r²SCAN+U can choose the wrong magnetic order, or give one to a crystal that really has none."], "caution": "The crystal's structure or ground state is in some doubt; see the notes after the results.", "values": {"band_gap_eV": 3.48, "gap_type": "direct", "valence_top_at": "Γ", "conduction_bottom_at": "Γ", "least_direct_gap_eV": 3.48, "band_gap_with_spin_orbit_eV": null, "sizes_of_the_largest_moments_within_atomic_spheres_μB": {"Mo": 1.77}}, "structure": {"cell": {"a": 5.225, "c": 14.626}, "sites": [["In", "3a", 0, 0, 0], ["Mo", "3b", 0, 0, 0.5], ["F", "18f", 0.0018, 0.3613, 0.2501]], "relaxed_in": "r²SCAN+U (U = 2.7 eV on Mo)", "starting_structure": "a calculated one, made by putting other elements into a structure from the Materials Project or the Crystallography Open Database and relaxing it with the learned potential PET-OMat"}, "ground_state": {"method": "r²SCAN+U", "program": "dft", "energy_above_hull_meV_per_atom": 2, "band_gap_eV": 3.36, "magnetic_order": "ferromagnetic", "kind_of_order_is_decided_in_this_method": false}, "notes_on_the_results": {"notes": ["Both edges belong to the majority spin.", "The remaining notes are on the crystal's structure and ground state.", "The magnetic order is undecided, since the lowest states are too close to rank with confidence.", "The gap depends on the order: in r²SCAN+U and on the same k-points, another state, with opposed spins and no net moment, has a gap that is 0.12 eV wider."]}, "run_times": {"this_property": ["HSE06 single point (8 atoms, 4×4×4 k-mesh, spin-polarised): 15 s on 16 vCPUs (AMD EPYC).", "PBEsol+U single point (8 atoms, 25 k-points, spin-polarised): 5 s on 4 vCPUs (AMD EPYC).", "HSE06 single point (8 atoms, 4×4×4 k-mesh, spin-polarised): 25 s on 16 vCPUs (AMD EPYC).", "Together these used 11 vCPU-minutes."]}}